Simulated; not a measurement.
{"reaction": "[TaEt5]2 → 2 TaEt5", "what": "Splitting the dimer of pentaethyltantalum, in the gas", "ligands": {"Et": "ethyl"}, "about": "Each species is calculated as one uncharged molecule in vacuum, in its lowest form found, whatever its form in a real solid, liquid or vapour. Molecules are chosen to fill series, and some have never been made.", "series": ["Splitting the dimer of MEt5, in the gas", "Splitting the dimer of TaZ5, in the gas"], "method": {"program": "The DFT code, in Gaussian basis sets, with all electrons and scalar relativity (X2C).", "structures": "Shapes, conformers and spins were searched with the learned potential OrbMol-v2. The lowest few of each spin were then relaxed in PBE0-D3(BJ), which also gave the harmonic vibrations. That used x2c-TZVPPall on C and H, and the energies' basis on other atoms.", "energies": "Single points on those structures, each with a search for lower electronic states, in x2c-TZVPPall (quadruple zeta from K on) with added diffuse functions, and with no counterpoise correction. Open shells are unrestricted, and so is a singlet where that lowers it. Each species has the spin that is lowest in ωB97M-V, which is the main method. ωB97M(2) is a double hybrid.", "thermal_terms": "An ideal gas at 1 bar, of rigid rotors with PBE0-D3(BJ)'s unscaled harmonic vibrations. The entropy of modes under about 100 cm⁻¹ is damped by Grimme's formula. Only one conformer counts, so entropies and free energies of floppy molecules are rough. All the methods share these terms, and the spin–orbit shift.", "charges_and_bond_orders": "Intrinsic charges and spin populations come from the DFT code's own form of intrinsic atomic orbitals, and bond orders are Wiberg–Mayer indices in similar orbitals.", "spin_orbit_coupling": "Its shift is that of self-consistent two-component PBE0, in a triple-zeta basis with spin–orbit core potentials on heavy atoms. A light degenerate radical has its first-order lowering instead, and a free F, Cl or Br atom has its hydride's shift plus that lowering (an atom's from the DFT code's built-in PBE atom)."}, "check_against_measurements": "This reaction counts as unchecked, as the check had too few cases like it. On 20 measured enthalpies of splitting dimers (halides of Li, Na, K, Al, Ga, In, Sn and Fe, and Al2Me6), ωB97M-V is off by a mean of 5 kJ/mol (3.1%), and passes the marks that were set beforehand.", "check_of_the_search": "Of 139 random reactions that were searched again, with 2.5 times the effort and other random starts, 0 of 263 species and 2 of 32 saddles came out over 4 kJ/mol lower. The largest fall in a barrier was 41 kJ/mol (13%). The reaction enthalpies moved by a mean of 0.1 kJ/mol (0.04%). That leaves out 1 whose repeat hadn't ended.", "products_less_reactants": {"enthalpy_at_298_K_kJ_per_mol": {"ωB97M-V": 6.0, "PBE0-D3(BJ)": 12.0, "r²SCAN-D4": 6.5, "ωB97M(2)": -3.2}, "agreement": "The 4 values leave its sign open, as at least one is within 4 kJ/mol of zero. They span 15 kJ/mol, or 252% of ωB97M-V's.", "its_parts_kJ_per_mol": {"ωB97M-V electronic energy": 9.6, "spin–orbit shift": 1.5, "PBE0-D3(BJ) zero-point energy": 3.6, "heating to 298 K": -8.6}, "PBE0-D3(BJ)_entropy_at_298_K_J_per_mol_K": 139, "ωB97M-V_Gibbs_energy_at_1_bar_kJ_per_mol": {"298 K": -35, "500 K": -72, "700 K": -109}, "D3(BJ)_dispersion's_part_of_PBE0's_value_kJ_per_mol": 33.9}, "ceilings_on_the_rate": {"method": "A rough ceiling, as no path was searched: the equilibrium constant, times the rate at which the two products would rejoin if every collision of hard spheres 5 Å across did so, and at most kT/h. A barrier to rejoining, a change of spin or the need to line up makes the real rate lower, perhaps by powers of ten. It's the forward rate alone, in the high-pressure limit, so a small molecule at a reactor's pressure can be far slower, and a surface far faster. The rates aren't checked against measurements, and an error of 10 kJ/mol changes one 8-fold at 300 °C. The methods share their entropies, whose error can be tenfold too, and isn't in the spread.", "200 °C": "In every method it's at the cap that kT/h sets, 10^13.0 per s, so the energies don't limit it.", "300 °C": "In every method it's at the cap that kT/h sets, 10^13.1 per s, so the energies don't limit it.", "400 °C": "In every method it's at the cap that kT/h sets, 10^13.1 per s, so the energies don't limit it."}, "species": [{"species": "[TaEt5]2", "name": "pentaethyltantalum dimer", "formula": "C20H50Ta2", "spin": "singlet", "starts_relaxed": {"by the learned potential": 120, "by DFT, until clearly higher": 3}, "in_PBE0-D3(BJ)": {"bonds_to_the_centre": [{"ligand": "Et", "count": 6, "distances_Å": {"Ta–C": 2.159}, "bond_order": 0.88, "relaxed_force_constant_N_per_m": 167, "ligand's_intrinsic_charge_e": -0.28}, {"ligand": "Et", "count": 4, "distances_Å": {"Ta–C": 2.187}, "bond_order": 0.86, "relaxed_force_constant_N_per_m": 186, "ligand's_intrinsic_charge_e": -0.28}], "angles_degrees": {"C–Ta–C": [81, 82, 84, 107, 114, 116, 130, 145]}, "distance_between_the_centres_Å": 5.607, "bond_order_between_the_centres": 0.0, "centre's_charge_e": {"intrinsic": 1.48, "Bader": 2.3}, "dipole_moment_D": 0.06, "highest_filled_level_eV": -6.35, "orbital_gap_eV": 5.19, "zero_point_energy_kJ_per_mol": 1685.3, "entropy_at_298_K_J_per_mol_K": 993, "strongest_harmonic_infrared_bands_[cm⁻¹,km/mol]": [[3014, 104], [3030, 179], [3074, 111], [3090, 160], [3115, 104]], "atoms_Å": "Ta 0.000 0.000 0.000; C 1.304 2.669 1.461; C 0.792 1.998 0.206; H 1.599 3.710 1.296; H 0.546 2.668 2.248; H 2.177 2.144 1.855; H 1.575 1.988 -0.573; H -0.039 2.578 -0.231; C -2.670 1.295 -0.037; C -1.677 0.914 1.065; H -2.214 1.907 -0.824; H -3.507 1.880 0.356; H -3.102 0.416 -0.523; H -2.154 0.247 1.783; H -1.372 1.805 1.617; C -2.013 -2.194 0.639; C -0.596 -1.790 1.045; H -2.772 -1.629 1.181; H -2.205 -2.041 -0.430; H -2.199 -3.255 0.829; H -0.456 -1.834 2.126; H 0.105 -2.522 0.614; C 2.532 -1.942 0.645; C 1.993 -0.518 0.715; H 3.608 -1.972 0.838; H 2.375 -2.398 -0.337; H 2.056 -2.589 1.382; H 2.655 0.139 0.134; H 2.053 -0.144 1.745; C 0.490 -1.561 -2.607; C -0.298 -0.349 -2.104; H 1.564 -1.443 -2.446; H 0.188 -2.479 -2.096; H 0.346 -1.730 -3.678; H -1.369 -0.478 -2.309; H 0.002 0.553 -2.654; Ta -0.335 -1.464 5.402; C -1.609 -4.117 3.876; C -1.131 -3.454 5.148; H -1.915 -5.157 4.028; H -0.829 -4.116 3.112; H -2.467 -3.585 3.459; H -1.933 -3.452 5.907; H -0.309 -4.035 5.602; C 2.325 -2.733 5.515; C 1.368 -2.374 4.376; H 1.844 -3.331 6.299; H 3.175 -3.326 5.163; H 2.741 -1.845 6.000; H 1.863 -1.711 3.666; H 1.088 -3.274 3.825; C 1.703 0.746 4.732; C 0.278 0.329 4.371; H 2.450 0.177 4.178; H 1.924 0.612 5.797; H 1.876 1.805 4.517; H 0.106 0.372 3.294; H -0.414 1.059 4.820; C -2.848 0.505 4.815; C -2.325 -0.922 4.696; H -3.927 0.553 4.637; H -2.674 0.930 5.809; H -2.374 1.170 4.092; H -2.985 -1.587 5.272; H -2.406 -1.270 3.659; C -0.449 -2.234 8.456; C -0.092 -1.092 7.506; H 0.189 -3.106 8.292; H -1.482 -2.564 8.322; H -0.338 -1.947 9.506; H -0.734 -0.219 7.709; H 0.934 -0.750 7.693"}}, {"species": "TaEt5", "name": "pentaethyltantalum", "formula": "C10H25Ta", "spin": "singlet", "starts_relaxed": {"by the learned potential": 40, "by DFT, until clearly higher": 2}, "in_PBE0-D3(BJ)": {"bonds_to_the_centre": [{"ligand": "Et", "count": 5, "distances_Å": {"Ta–C": 2.173}, "bond_order": 0.86, "relaxed_force_constant_N_per_m": 184, "ligand's_intrinsic_charge_e": -0.29}], "angles_degrees": {"C–Ta–C": [81, 82, 84, 101, 106, 110, 125, 134, 143]}, "centre's_charge_e": {"intrinsic": 1.39, "Bader": 2.27}, "dipole_moment_D": 1.92, "highest_filled_level_eV": -6.55, "orbital_gap_eV": 5.48, "zero_point_energy_kJ_per_mol": 844.4, "entropy_at_298_K_J_per_mol_K": 566, "strongest_harmonic_infrared_bands_[cm⁻¹,km/mol]": [[421, 49], [3029, 186], [3078, 84], [3090, 78], [3118, 48]], "atoms_Å": "Ta 0.000 0.000 0.000; C 0.479 0.762 3.103; C 0.451 1.301 1.680; H -0.499 0.384 3.403; H 0.770 1.527 3.829; H 1.185 -0.065 3.209; H -0.340 2.066 1.598; H 1.388 1.827 1.457; C 0.210 -2.042 -1.832; C 0.095 -2.156 -0.318; H -0.630 -2.497 -2.357; H 1.139 -2.452 -2.229; H 0.212 -0.982 -2.184; H 0.967 -2.621 0.138; H -0.787 -2.718 -0.017; C 3.010 -0.732 1.053; C 2.158 -0.228 -0.096; H 2.964 -0.055 1.908; H 4.064 -0.835 0.779; H 2.673 -1.713 1.400; H 2.457 0.802 -0.358; H 2.358 -0.820 -0.999; C -0.968 1.231 -2.942; C -0.529 1.463 -1.506; H -0.172 0.769 -3.531; H -1.834 0.565 -2.997; H -1.245 2.159 -3.450; H -1.315 2.017 -0.962; H 0.343 2.136 -1.481; C -2.530 -0.745 -0.055; C -1.730 -0.481 1.207; H -1.938 -0.572 -0.996; H -2.865 -1.777 -0.153; H -3.379 -0.071 -0.178; H -2.111 0.376 1.762; H -1.665 -1.340 1.871"}}], "notes_on_the_results": {"remarks": ["The lowest dimer found is a loose pair, with no bonded bridge."]}, "run_times": ["search over shapes, conformers and spins, with the learned potential OrbMol-v2, 2 runs (36 to 72 atoms): 469 to 4,182 s each on 4 vCPUs (AMD EPYC).", "PBE0-D3(BJ) relaxations and vibrations, in the DFT code (72 atoms): 161 s on one H200.", "single points in four functionals, with PBE0's charges and bond orders, in the DFT code (72 atoms): 65 s on one H200.", "PBE0-D3(BJ) relaxations and vibrations, in the DFT code (36 atoms): 553 s on 16 vCPUs (AMD EPYC).", "single points in four functionals, with PBE0's charges and bond orders, in the DFT code (36 atoms): 176 s on 16 vCPUs (AMD EPYC).", "PBE0 single points without and with spin–orbit coupling, in the DFT code (72 atoms): 68 s on 32 vCPUs (AMD EPYC).", "PBE0 single points without and with spin–orbit coupling, in the DFT code (36 atoms): 14 s on 16 vCPUs (AMD EPYC)."]}